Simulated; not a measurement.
{"material": "amorphous Si₆₀H₄₀ at 2.170 g/cm³", "nominal_atomic_percent": {"H": 40.0, "Si": 60.0}, "how_its_cells_were_made": "Learned potentials (NEPs) cooled 6 melts of about 140 atoms (starting temperature 1800 to 2000 K) at 62 to 280 K/ps, at the stated density. Of several coolings of each, the amorphous one of lowest energy was annealed by the learned potential PET-MAD. The amorphous ones were 6 from NEP89. VASP, in r²SCAN+rVV10 without spin, then relaxed each glass's atoms at 0 K. Springs hindered gas molecules from forming while it was hot. The density is an input. So fast a quench leaves far more dangling bonds than a real film has, and the composition may really crystallise or unmix.", "cell": "Number 3 of 6. One cell's values scatter about the glass's.", "atoms_in_the_cell": {"H": 56, "Si": 84}, "structure": {"method": "A learned potential's quench, last relaxed in r²SCAN+rVV10 by our DFT code.", "cubic_cell_side_angstrom": 12.273, "positions_angstrom": {"H": [[9.3, 2.86, 3.66], [2.18, 1.14, 1.74], [1.66, 7.32, 10.37], [11.82, 8.03, 3.24], [8.14, 10.19, 6.55], [4.77, 9.1, 4.31], [0.49, 1.86, 3.75], [1.14, 8.76, 5.29], [8.56, 5.48, 5.43], [10.81, 0.52, 7.32], [2.0, 10.79, 1.68], [1.09, 12.02, 3.92], [10.68, 4.82, 2.33], [7.97, 2.44, 9.74], [2.41, 3.41, 3.7], [1.9, 11.19, 10.16], [7.65, 4.07, 3.8], [6.12, 5.17, 3.2], [1.54, 9.32, 11.53], [9.24, 8.47, 0.4], [2.81, 11.9, 5.61], [10.62, 3.23, 5.29], [11.34, 0.51, 5.09], [8.84, 5.54, 3.12], [4.62, 4.99, 11.51], [0.24, 10.35, 3.27], [10.78, 5.37, 4.19], [5.08, 10.98, 9.11], [2.47, 9.59, 4.0], [2.95, 3.25, 1.65], [0.68, 6.61, 2.8], [1.51, 8.55, 2.32], [6.36, 3.5, 11.2], [3.26, 0.31, 10.67], [5.39, 7.18, 2.34], [11.95, 1.5, 8.65], [8.36, 0.0, 7.68], [2.82, 11.81, 0.17], [10.26, 3.2, 8.94], [5.73, 1.18, 11.76], [9.21, 5.72, 0.68], [12.26, 2.51, 6.52], [9.16, 12.02, 5.99], [3.68, 5.96, 10.11], [11.02, 2.97, 2.74], [5.06, 0.89, 9.78], [0.61, 12.08, 0.59], [7.31, 1.37, 6.56], [11.26, 4.63, 0.02], [0.32, 4.63, 5.5], [4.91, 4.75, 1.53], [1.06, 1.08, 11.0], [11.33, 6.66, 1.42], [9.35, 2.36, 7.32], [0.57, 11.27, 6.04], [6.81, 3.84, 2.0]], "Si": [[6.32, 1.63, 4.14], [4.52, 1.25, 7.52], [11.53, 2.63, 9.51], [10.36, 6.77, 10.6], [7.38, 10.01, 3.95], [10.52, 8.24, 3.9], [0.87, 7.92, 8.43], [0.01, 2.3, 2.42], [3.39, 9.85, 6.9], [11.68, 7.32, 0.15], [2.5, 6.1, 6.43], [3.04, 8.55, 8.8], [0.91, 9.87, 2.03], [6.6, 4.08, 8.06], [4.54, 6.93, 9.4], [1.77, 4.55, 11.57], [3.39, 0.47, 1.18], [4.52, 3.29, 8.8], [4.12, 11.37, 2.89], [6.98, 9.91, 7.45], [2.26, 0.86, 7.96], [5.24, 11.34, 6.79], [7.86, 11.33, 0.71], [3.31, 6.41, 4.33], [5.47, 11.83, 10.29], [10.12, 4.6, 0.99], [7.95, 6.01, 8.14], [2.5, 0.06, 4.22], [9.78, 11.91, 7.93], [2.46, 4.2, 7.82], [2.0, 6.0, 2.49], [0.07, 10.02, 8.71], [11.15, 10.4, 10.62], [1.44, 11.1, 7.23], [6.76, 7.67, 6.91], [4.78, 2.57, 5.61], [8.3, 5.72, 10.42], [4.69, 6.61, 7.14], [9.67, 10.37, 3.59], [5.52, 4.7, 6.09], [11.76, 6.11, 8.91], [8.75, 7.01, 3.17], [1.63, 6.87, 11.78], [11.57, 9.6, 0.44], [4.4, 9.47, 1.55], [3.39, 8.75, 4.81], [2.52, 9.92, 10.59], [10.35, 9.64, 7.63], [8.63, 1.54, 3.71], [5.53, 6.44, 3.65], [9.81, 12.22, 10.22], [7.8, 3.47, 10.82], [5.82, 11.65, 4.48], [7.14, 7.79, 4.64], [10.06, 11.05, 1.41], [10.76, 1.64, 11.43], [7.53, 9.5, 9.67], [4.95, 5.77, 0.46], [11.66, 0.55, 0.99], [11.1, 4.63, 5.43], [5.82, 8.36, 10.7], [3.31, 7.34, 1.01], [2.72, 2.33, 4.65], [9.08, 2.68, 0.27], [7.97, 2.67, 6.85], [1.47, 2.5, 6.6], [7.63, 4.33, 5.25], [6.71, 9.65, 1.8], [9.98, 12.27, 4.79], [9.7, 8.8, 9.7], [4.54, 10.15, 11.63], [0.7, 7.64, 6.18], [8.09, 7.92, 1.18], [10.65, 7.86, 6.15], [6.11, 2.53, 2.01], [3.56, 3.22, 10.92], [7.69, 11.53, 10.73], [2.31, 1.34, 10.23], [0.8, 4.33, 9.49], [1.59, 3.86, 1.53], [10.17, 5.84, 7.22], [7.92, 1.19, 1.54], [6.88, 6.75, 11.96], [4.76, 2.03, 0.24]]}}, "density": {"method": "It's an input.", "g_per_cm3": 2.17}, "pressure": {"method": "The static pressure at that density, in r²SCAN+rVV10 by our DFT code.", "known_error": "It was within 1.5 GPa of VASP's in 19 films. It depends on the quench, and isn't a prediction of a deposited film's stress.", "gpa": 7.1}, "thermal_conductivity": {"method": "Calculated by the harmonic theory of Allen and Feldman, in r²SCAN+rVV10 without spin, by our plane-wave PAW DFT code. That relaxed the cell's atoms again at its volume, to 0.003 eV/Å, and found its force constants by perturbation theory, at 500 eV and the k-point (¼, ¼, ¼). They were interpolated to 4×4×4 wavevectors, with the long-ranged forces of the Born charges. A mode's diffusivity sums its couplings to the others by the heat flux, and we gave that sum's delta function a Gaussian's standard deviation of 1.1 meV, which is four spacings of the lower half of the modes. The modes have Bose–Einstein statistics, and the structure is frozen at every temperature. Anharmonicity, the long free paths of sound waves, any electrons' heat and a film's interfaces are left out.", "known_error": "It failed its check, and can read far too low. For 17 films of silicon nitride, silicon and carbon at room temperature, it gave a median 0.7 of the measured value, and 0.4 to 1.0 for eight in ten. It told them apart no better than one constant does. Hydrogenated silicon came out at a third of the measured value, and a bulk diamond-like carbon at under a tenth. Three carbon films read 0.8 to 1.5 at room temperature, and 0.4 to 0.9 at 100 K.", "at_300_k_w_per_m_k": 0.554, "along_x_y_and_z_at_300_k_w_per_m_k": [0.524, 0.58, 0.559], "by_temperature_w_per_m_k": {"100 K": 0.339, "150 K": 0.43, "200 K": 0.489, "250 K": 0.528, "300 K": 0.554, "400 K": 0.586, "500 K": 0.604, "600 K": 0.614}}, "dielectric_response": {"method": "Perturbation theory in r²SCAN+rVV10 by our DFT code, on a shifted 2×2×2 mesh, with the ions' part from the harmonic modes at Γ. One soft mode can dominate that part in a cell.", "known_error": "These weren't checked against measurements, and defect levels in a quenched cell's gap can inflate them. In 16 cells the electronic constant was a median 7% above that of a method in VASP, and the static one 11%.", "electronic_dielectric_constant": 11.0, "static_dielectric_constant": 12.8, "mean_born_charges_e": {"H": -0.63, "Si": 0.42}}, "run_times": ["r²SCAN+rVV10 relaxation, perturbation theory with a field and Allen–Feldman sums in our DFT code (140 atoms): 1,940 s on 16 vCPUs (AMD EPYC)."]}